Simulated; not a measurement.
{"formula": "Rb3TaPo2S2", "space_group": "Fmm2", "property": "refractive index and optical absorption", "method": {"name": "r²SCAN with spin–orbit coupling, by independent particles, with the shift that would give HSE06's gap without the coupling, and without excitons, local fields or phonons", "program": "dft", "known_error": "In our tests it missed 15 measured gaps of compounds of Tl, Pb or Bi by 0.4 eV on average, mostly too low, and eight refractive indices were 4% too high."}, "notes": ["Each transition is smeared by 0.1 eV, which limits how well an onset is placed.", "The remaining notes are on the crystal's structure and ground state.", "Nearly all the compounds of Po from which the hull is built are copies of like elements' compounds, so a missing competing phase is likelier than usual.", "Without spin–orbit coupling, the gap in r²SCAN+rVV10 of a compound of Pb, Bi or Po can be far wider than the real one, as it is in PbTe and Bi₂Te₃.", "With spin–orbit coupling a gap in r²SCAN+rVV10 is usually too narrow, so it needn't be nearer the real one than the gap without."], "caution": "Some of these results are doubtful; see the notes after them.", "values": {"refractive_index_at_long_wavelengths": 2.21, "electronic_permittivity": 4.88, "refractive_index_at_589_nm": 2.59, "refractive_index_at_589_nm_by_polarisation": {"along a": 2.29, "along b": 2.94, "along c": 2.52}, "birefringence_at_long_wavelengths": 0.222, "birefringence_at_589_nm": 0.651, "abbe_number": null, "onset_of_direct_absorption_at_1_per_μm_eV": 1.91, "onset_above_band_gap_eV": 0.05, "onset_of_direct_absorption_at_10_per_μm_eV": 2.66, "direct_absorption_at_589_nm_per_μm": 4.4, "efficiency_of_an_ideal_solar_cell_0.5_μm_thick_by_direct_absorption_percent": 23.1}, "structure": {"cell": {"a": 11.489, "b": 12.315, "c": 8.828}, "sites": [["Rb", "4a", 0, 0, 0], ["Rb", "8b", 0.25, 0.25, 0.1102], ["Ta", "4a", 0, 0, 0.5337], ["Po", "8c", 0, 0.1836, 0.3579], ["S", "8d", 0.1591, 0, 0.681]], "relaxed_in": "r²SCAN+rVV10", "starting_structure": "a guess, made by putting other elements into another crystal's structure, with its cell estimated from like compounds, by learned potentials and a fit to DFT's volumes"}, "ground_state": {"method": "r²SCAN+rVV10", "program": "dft", "energy_above_hull_meV_per_atom": 80, "magnetic_order": "none"}, "notes_on_the_results": {"notes": ["Every transition is moved up by 0.40 eV, which without the coupling would make the least direct gap 2.21 eV, as in HSE06. The coupling narrows r²SCAN's least direct gap by 0.29 eV, to 1.52 eV, which the shift makes 1.91 eV. It narrows r²SCAN's band gap by 0.35 eV, and the same change turns the 2.21 eV in HSE06 into 1.86 eV.", "Some polarisation reaches 1 per μm at 1.91 eV, and at 2.24 eV all of them do, a spread of 0.32 eV. By axis, it is first reached at 2.24 eV along a, 1.91 eV along b and 2.14 eV along c.", "Up to 9 eV, the mean ε₂, smoothed by 0.1 eV, has 5 peaks, of which the lowest in energy and the most prominent are 4.8 at 3.6 eV, 5.0 at 5.3 eV, 4.5 at 6.3 eV and 5.3 at 7.1 eV.", "Light of 589 nm lies above the direct gap, so the index there is the real part of a complex one, which we haven't tested and which can change fast with the wavelength. The mean index rises by 0.0109 from 656 to 486 nm, for an Abbe number of 146.0, which doesn't count, since the crystal absorbs at or near those wavelengths.", "Sunlight (AM1.5G) offers 18.0 mA/cm² above the band gap of 1.86 eV, of which a film 500 nm thick on a mirror, with no reflection at its front, absorbs 16.1 by direct transitions. With only the radiative loss of a perfect absorber with that gap, a film's efficiency would be 23.1%.", "Without the coupling, by the same functional and shift, absorption would reach 1 per μm at 2.21 eV, which is at its band gap of 2.21 eV; the spread between polarisations would be 0.47 eV; the index at 589 nm would be 2.48; a film's efficiency would be 17.8%."]}, "run_times": {"this_property": ["r²SCAN single point, 2 runs (8 atoms): 15 s (32 k-points) and 27 s (5×5×5 k-mesh) on 4 vCPUs (Intel Xeon).", "r²SCAN single point with band energies, 2 runs (8 atoms, 32 k-points): 16 s (bands at 4 k-points) and 43 s (bands at 53 k-points) on 4 vCPUs (Intel Xeon).", "HSE06 single point (8 atoms, 32 k-points): 25 s on 16 vCPUs (Intel Xeon).", "r²SCAN+SOC single point with band energies (8 atoms, 32 k-points, with a search for the band edges over many further k-points): 2.1 min on 16 vCPUs (Intel Xeon).", "r²SCAN+SOC single point with independent-particle optics (8 atoms, 105 k-points, 2,835-point k-mesh for the optics, 116 empty bands): 21 min on 32 vCPUs (Intel Xeon).", "r²SCAN single point with independent-particle optics (8 atoms, 105 k-points, 2,835-point k-mesh for the optics, 58 empty bands): 5.7 min on 16 vCPUs (Intel Xeon).", "r²SCAN single point with independent-particle optics (8 atoms, 4×4×4 k-mesh, 58 empty bands, k·p interpolation between the k-points): 5.3 min on 4 vCPUs (Intel Xeon).", "Together these used 14 vCPU-hours."]}}